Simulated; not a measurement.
{"formula": "Cs3Nb2Cl9", "space_group": "P6_3/mmc", "property": "band gap and magnetic moments under pressure", "method": {"name": "r²SCAN+rVV10, from cells of slightly less and more volume with the shape and atoms relaxed, at 0 K", "program": "dft", "known_error": "In our tests of r²SCAN on nine mostly stiff crystals without moments, the gap's dE/d ln V was on average 1.0 eV from the measured one and its dE/dP 7 meV per GPa, though a soft crystal's error per GPa can be many times that, and those tests say nothing of a magnet's slopes."}, "notes": ["The remaining notes are on the crystal's structure and ground state.", "Without a U, the gap in r²SCAN+rVV10 of a compound with moments on an open d shell can be several times too narrow.", "r²SCAN+rVV10 can choose the wrong magnetic order, or give one to a crystal that really has none."], "caution": "Some of these results are doubtful; see the notes after them.", "structure": {"cell": {"a": 7.352, "c": 17.286}, "sites": [["Cs", "2b", 0, 0, 0.25], ["Cs", "4f", "1/3", "2/3", 0.0753], ["Nb", "4f", "1/3", "2/3", 0.6736], ["Cl", "6h", 0.4959, 0.9918, 0.25], ["Cl", "12k", 0.1747, 0.3494, 0.5943]], "relaxed_in": "r²SCAN+rVV10", "starting_structure": "a calculated one from the Materials Cloud three-dimensional crystals database, as copied in the data set Massive Atomic Diversity"}, "values": {"gap_slope_with_pressure_meV_per_GPa": -32.1, "gap_slope_with_log_volume_eV": 0.55, "least_direct_gap_slope_with_log_volume_eV": 0.43, "log_moment_slope_with_log_volume": 0.08, "hydrostatic_bulk_modulus_GPa": 17.0}, "ground_state": {"method": "r²SCAN+rVV10", "program": "dft", "energy_above_hull_meV_per_atom": 0, "band_gap_eV": 0.79, "magnetic_order": "antiferromagnetic"}, "notes_on_the_results": {"notes": ["With 2% less and more volume (steps of 0.02 in ln V), and the shape and atoms relaxed, in the same magnetic order, the pressure changes by +0.37 and −0.32 GPa, which is a bulk modulus of 17.0 GPa. Each 1% of volume changes a by 0.35% and c by 0.31%.", "The r²SCAN+rVV10 gap changes by −11 meV when squeezed and by +11 meV when stretched, so dE/d ln V is 0.55 eV and dE/dP is −32.1 meV per GPa.", "The least direct gap changes by −8 meV when squeezed and by +9 meV when stretched, so its dE/d ln V is 0.43 eV and its dE/dP is −25.0 meV per GPa.", "The integral of the spin density's size, which is 0.15 μB per atom, changes by −0.17% when squeezed and by +0.16% when stretched, so d ln m/d ln V is 0.08.", "A slope of under 1 eV in the volume is within the method's error, so even its sign is unsure."]}, "run_times": {"this_property": ["r²SCAN+rVV10 relaxation in a fixed cell, 6 runs (56 atoms, 45 k-points, spin-polarised): from 57 s (1 step) to 2.7 min (5 steps) on 16 vCPUs (AMD EPYC), summing to 10 min.", "r²SCAN+rVV10 single point with band energies, 3 runs (56 atoms, 45 k-points, spin-polarised): from 60 s to 73 s (both of those: bands at 22 k-points) on 16 vCPUs (AMD EPYC), summing to 3.3 min.", "Together these used 3.6 vCPU-hours."]}}